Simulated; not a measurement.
{"formula": "Li2MgH4", "space_group": "Pbam", "property": "electric field gradients and quadrupole couplings", "method": {"name": "r²SCAN", "program": "dft", "known_error": "In our tests on 74 crystals, 83 quadrupole couplings of various elements lay typically 10% from the measured ones, and within 25% four times in five, though small ones can be far off."}, "notes": ["The gradients are for atoms at rest. Vzz is the tensor's principal value of largest size. A coupling is the size of eQVzz/h, for the isotope's tabulated quadrupole moment Q (Stone, IAEA, INDC(NDS)-0833, 2021). A site's number counts its element's sites in the structure's order.", "Our tests had no ²H.", "The remaining notes are on the crystal's structure and ground state.", "The gap in r²SCAN is typically 20 to 30% too narrow, by our tests."], "values": {"sites": {"Li": {"Vzz_1e21_V_per_m2": 0.056, "asymmetry": 0.13, "isotope": "7Li", "quadrupole_coupling_size_MHz": 0.054, "highest_NQR_line_MHz": 0.027}, "Mg": {"Vzz_1e21_V_per_m2": 0.75, "asymmetry": 0.35, "Vzz_axis": "at 53° to the line to its nearest atom, an H", "isotope": "25Mg", "quadrupole_coupling_size_MHz": 3.61, "highest_NQR_line_MHz": 1.06}, "H1": {"Vzz_1e21_V_per_m2": -0.35, "asymmetry": 0.35, "isotope": "2H", "quadrupole_coupling_size_MHz": 0.024, "highest_NQR_line_MHz": 0.02}, "H2": {"Vzz_1e21_V_per_m2": 0.23, "asymmetry": 0.69, "isotope": "2H", "quadrupole_coupling_size_MHz": 0.016, "highest_NQR_line_MHz": 0.015}}}, "structure": {"cell": {"a": 4.874, "b": 9.254, "c": 2.913}, "sites": [["Li", "4g", 0.0152, 0.29, 0], ["Mg", "2b", 0, 0, 0.5], ["H", "4g", 0.2044, 0.0875, 0], ["H", "4h", 0.2224, 0.8244, 0.5]], "relaxed_in": "r²SCAN", "starting_structure": "a calculated one from the Materials Project"}, "ground_state": {"method": "r²SCAN", "program": "dft", "energy_above_hull_meV_per_atom": 20, "magnetic_order": "none"}, "run_times": {"this_property": ["r²SCAN single point with electric field gradients (14 atoms, 288 k-points): 8 s on 4 vCPUs (Intel Xeon)."]}}